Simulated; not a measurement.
{"property": "core-level binding energies and their shifts (XPS)", "surface": "bare monoclinic HfO₂(001)", "species": "SiH3(NSi2H6) (trisilylamine), after a reaction on the surface. It is split into H8NSi3 (bonded to the surface's Hf and O) and H (bonded to the surface's Hf). Within the adsorbate 1 Si–H bond opened.", "structure_from": "r²SCAN+rVV10 in our DFT code relaxed it, after a search with a learned potential. That search was for the whole adsorbate and met this product on the way, so other products may lie lower, and the barrier to it wasn't calculated. In that functional it lies at -2.80 eV from the clean slab and the free adsorbate.", "series": ["Core levels of the products of the adsorption of the monoaminosilanes on bare monoclinic HfO₂(001), changing the amino group", "Core levels of the products of the adsorption of SiH3(NSi2H6) on monoclinic HfO₂(001), changing how the surface is ended"], "slab": "The slab was cut from the bulk crystal, with 4 trilayers, of which the lowest is held. Its back is bare and relaxed. Here its cell has 64 O, 32 Hf, 3 Si, 9 H and N in all, on 1.06 nm², which makes 0.95 of the added species per nm². The clean face is metastable, as a rearranged form of a slab of 96 atoms lies about 0.4 eV lower in r²SCAN+rVV10.", "definition": "A binding energy is the energy that takes one electron out of that atom's core shell, with the other electrons relaxed and the nuclei held, as in the main line of an X-ray photoelectron spectrum (XPS). It counts from the clean face's vacuum level, with the substrate's own lines held where they are on the clean face, as spectra are aligned in practice. A measured spectrum counts from the sample's Fermi level, and so lies several eV lower, so it's the distances between the lines here, the substrate's included, that compare with one. A shift is this line less the other, so that a positive one is a higher binding energy. Its initial-state part is the change in the depth of the shell's Kohn–Sham level without a hole, and its final-state part is the rest, which is negative where the hole is better screened. Satellites, multiplets and vibrations are left out.", "method": "Plane-wave PAW DFT in VASP 6.6.1, in r²SCAN, HSE06 and PBEsol, all on that one structure, with a cutoff of 450 eV, real-space projectors, Gaussian smearing of 0.05 eV, the Γ point, and the Coulomb kernel cut off across the vacuum. The PAW files are O, Hf_sv_GW, Si_GW, H and N_GW. Each energy is the difference of two self-consistent total energies, with and without the hole (ΔSCF). The hole is spherical and has no spin, and the rest of the core is frozen. The runs have no spin. The electron leaves the slab. Our own classical correction turns the thin slab, with a hole in every cell, into a thick solid with one hole. It treats the hole as a charge in a layered dielectric (after Komsa and Pasquarello, Phys. Rev. Lett. 110, 095505, 2013), whose permittivity is the slab's own answer to a field in r²SCAN. With a hole the bands' fillings are held, with few or no empty bands, so VASP's warnings of too few bands and of their order are expected. The energy is minimised until a step gains under 3 meV, or for at most 16 steps (twice, if those still gain over 30), in PBEsol from the ground state's orbitals, and then in each other functional from the last one's. That aims at the state which grows out of the ground state, though where the hole pulls an empty level down, electrons can drift into it. Charges are Bader's, from critic2, and count the hole's own. They're only a rough guide to a shift, since a hole makes its atom's basin swell, and the border between two atoms of one element moves easily. So a species' gain of Bader electrons overstates what the hole draws from the slab, most of all where its atom is bonded to the surface. A bond here is a distance within about 0.4 Å of the sum of two covalent radii. For H that is 0.3 Å, but one of the species' that bridges to the surface stays bonded until it's about a fifth further off than in the free molecule.", "scale": "The calculation gives only differences, so each functional is made to match one measured line of each element, which no shift depends on: Si 2p3/2 at 107.1 eV in SiH4 gas (our estimate from the 107.3 eV that Ozaki et al., 2016 give for Si 2p, which we take for the doublet's centre); N 1s at 405.52 eV in NH3 gas (as given by Jana and Herbert, 2023); O 1s at 539.9 eV in H2O gas (as given by Ozaki et al., 2016); Hf 4f7/2 at 14.2 eV from the Fermi level in hafnium (as given by the X-Ray Data Booklet), with HSE06 made to match r²SCAN on HfCl4 gas instead. ", "known_errors": "Our lab check was on OH, water and small molecules on oxides, half of them on TiO₂. r²SCAN missed 14 measured shifts between two lines of one element in one sample by 0.30 eV on average, or 11% of their mean size (HSE06 by 0.31 eV and PBEsol by 0.29 eV), and by 1.1 at most, and had the right sign in 14 of the 14 of 0.2 eV or more. It missed 4 distances between lines of unlike elements by 0.34 eV on average, or 0.16% (HSE06 by 0.26 eV and PBEsol by 0.53 eV), and by 0.5 at most. That met our own marks. It had no case like this one, with such a species on this sort of substrate, so these values' errors may be larger. A transition metal's own line in a compound is less sure: r²SCAN missed 6 measured shifts of Ti, Cr, Fe and Co between gases by 0.45 eV on average, or 18% (HSE06 by 0.30 eV). The scale of Hf is set in a metallic crystal, and carries over to other materials less well. On such scales r²SCAN's binding energies of gases were off from measurements by -0.1 to +0.1 eV for Sn, -1.2 to -0.3 eV for Ti, -1.1 to -0.3 eV for Cr, +0.3 to +0.4 eV for Fe and +0.2 to +0.9 eV for Co (at most 0.3%), and no other element was tested. A distance between such a line and another element's has that error too, and shifts between like compounds should be surer. On the molecules by which we chose the PAW files, r²SCAN's shifts differed on average from those of all-electron PySCF, whose whole core relaxes, by 0.18 eV for Si (7%; 6 molecules; 0.11 eV in the final-state part alone), 0.04 eV for N (1%; 8 molecules; 0.02 eV in the final-state part alone), 0.03 eV for O (2%; 8 molecules; 0.05 eV in the final-state part alone) and 0.04 eV for Hf (2%; 3 molecules; 0.25 eV in the final-state part alone). In tests on a few insulators and semiconductors, a line moved by 0.03 eV on average and 0.16 at most with the holes twice as far apart, at the same coverage (21 holes, in PBEsol); by 0.03 eV on average and 0.10 at most with a thicker slab (9 holes, in PBEsol); by 0.01 eV on average and 0.08 at most with a finer k-mesh (15 holes, in PBEsol); by 0.03 eV on average and 0.13 at most with a cutoff of 600 eV and exact projectors (9 holes, in r²SCAN). Between our thin slabs of one compound, the distance of the substrate's own lines from each other varies by up to about 0.4 eV (0.7 in SrTiO₃). No shift of a surface species from a free molecule was checked against measurements, and such a one also has the error of the face's vacuum level. The lines are for this coverage, and include the field of the species in the other cells. In three PBEsol tests outside metals, a quarter of the coverage moved a line by 0.14 to 0.37 eV, or 14 to 27% of the species' change to the vacuum level. A line also depends on its structure: bonds 0.02 Å shorter moved one molecule's Hf 4f by 0.22 eV.", "substrate": {"about": "Its own lines are of a hole on one atom near the clean slab's middle, which is only 5 Å under its outermost atoms, moved by their initial-state shifts to the mean of that element's atoms there.", "binding_energy_eV": {"Hf 4f7/2": {"r²SCAN": 22.11, "HSE06": 22.1, "PBEsol": 21.76}, "O 1s": {"r²SCAN": 536.05, "HSE06": 536.04, "PBEsol": 536.18}}, "standard_deviation_of_those_atoms'_levels_in_r²SCAN_eV": {"Hf": 0.02, "O": 0.19}, "electronic_permittivity_in_the_slab's_middle_in_r²SCAN": 4.2, "change_of_the_vacuum_level_from_the_clean_face's_in_r²SCAN_eV": -0.21}, "lines": [{"line": "Si 2p3/2", "atom": "Si1", "which_is": "Si in H8NSi3, bonded to 2 H and N, and to O of the surface", "atoms_like_it_with_itself": 1, "bond_lengths_ang": {"H": [1.47, 1.53], "N": [1.7], "surface O": [1.65]}, "height_over_the_clean_face's_outermost_heavy_atom_ang": 1.4, "binding_energy_eV": {"r²SCAN": 106.95, "HSE06": 107.02, "PBEsol": 106.83}, "shifts": [{"from": "free SiH3(NSi2H6)'s Si bonded to 3 H and N", "eV": {"r²SCAN": -0.21, "HSE06": -0.13, "PBEsol": -0.27}, "initial-state_part_in_r²SCAN_eV": 1.09, "final-state_part_in_r²SCAN_eV": -1.3}], "in_r²SCAN": {"bader_charge_without_and_with_the_hole_e": [2.89, 2.5], "species'_gain_of_bader_electrons_with_the_hole": 0.33, "range_of_the_like_atoms'_initial-state_shifts_from_this_one_eV": [0.0, 0.27], "correction_for_the_hole's_images_already_included_eV": 3.29}}, {"line": "N 1s", "atom": "N2", "which_is": "N in H8NSi3, bonded to 3 Si", "atoms_like_it_with_itself": 1, "bond_lengths_ang": {"Si": [1.7, 1.76, 1.77]}, "height_over_the_clean_face's_outermost_heavy_atom_ang": 1.9, "binding_energy_eV": {"r²SCAN": 403.07, "HSE06": 403.13, "PBEsol": 403.2}, "shifts": [{"from": "free SiH3(NSi2H6)'s N bonded to 3 Si", "eV": {"r²SCAN": -0.8, "HSE06": -0.74, "PBEsol": -0.81}, "initial-state_part_in_r²SCAN_eV": 0.57, "final-state_part_in_r²SCAN_eV": -1.37}], "in_r²SCAN": {"bader_charge_without_and_with_the_hole_e": [-2.29, -1.73], "species'_gain_of_bader_electrons_with_the_hole": 0.22, "correction_for_the_hole's_images_already_included_eV": 3.38}}, {"line": "Si 2p3/2", "atom": "Si3", "which_is": "Si in H8NSi3, bonded to 3 H and N", "atoms_like_it_with_itself": 1, "bond_lengths_ang": {"H": [1.48, 1.48, 1.48], "N": [1.76]}, "height_over_the_clean_face's_outermost_heavy_atom_ang": 3.0, "binding_energy_eV": {"r²SCAN": 106.37, "HSE06": 106.42, "PBEsol": 106.33}, "shifts": [{"from": "free SiH3(NSi2H6)'s Si bonded to 3 H and N", "eV": {"r²SCAN": -0.79, "HSE06": -0.73, "PBEsol": -0.78}, "initial-state_part_in_r²SCAN_eV": 0.24, "final-state_part_in_r²SCAN_eV": -1.03}], "in_r²SCAN": {"bader_charge_without_and_with_the_hole_e": [2.71, 2.04], "species'_gain_of_bader_electrons_with_the_hole": 0.17, "correction_for_the_hole's_images_already_included_eV": 3.58}}, {"line": "O 1s", "atom": "O4", "which_is": "surface O bonded to 2 Hf, and to Si of the species", "atoms_like_it_with_itself": 2, "bond_lengths_ang": {"Hf": [2.12, 2.15], "species Si": [1.69]}, "height_over_the_clean_face's_outermost_heavy_atom_ang": -0.1, "binding_energy_eV": {"r²SCAN": 536.56, "HSE06": 536.56, "PBEsol": 536.63}, "shifts": [{"from": "the substrate's own line", "eV": {"r²SCAN": 0.51, "HSE06": 0.52, "PBEsol": 0.45}, "initial-state_part_in_r²SCAN_eV": 0.15, "final-state_part_in_r²SCAN_eV": 0.36}], "in_r²SCAN": {"bader_charge_without_and_with_the_hole_e": [-1.48, -0.89], "range_of_the_like_atoms'_initial-state_shifts_from_this_one_eV": [0.0, 0.06], "correction_for_the_hole's_images_already_included_eV": 3.11}}, {"line": "Hf 4f7/2", "atom": "Hf5", "which_is": "surface Hf bonded to H and 6 O", "atoms_like_it_with_itself": 1, "bond_lengths_ang": {"H": [2.0], "O": [2.01, 2.08, 2.12, 2.22, 2.26, 2.28]}, "height_over_the_clean_face's_outermost_heavy_atom_ang": -1.1, "binding_energy_eV": {"r²SCAN": 22.11, "HSE06": 22.09, "PBEsol": 21.75}, "shifts": [{"from": "the substrate's own line", "eV": {"r²SCAN": 0.0, "HSE06": -0.01, "PBEsol": 0.0}, "initial-state_part_in_r²SCAN_eV": -0.04, "final-state_part_in_r²SCAN_eV": 0.04}], "in_r²SCAN": {"bader_charge_without_and_with_the_hole_e": [2.58, 2.69], "correction_for_the_hole's_images_already_included_eV": 2.99}}, {"line": "Hf 4f7/2", "atom": "Hf6", "which_is": "surface Hf bonded to 5 O and H", "atoms_like_it_with_itself": 1, "bond_lengths_ang": {"O": [2.0, 2.04, 2.04, 2.08, 2.28], "H": [2.04]}, "height_over_the_clean_face's_outermost_heavy_atom_ang": -0.9, "binding_energy_eV": {"r²SCAN": 21.84, "HSE06": 21.83, "PBEsol": 21.51}, "shifts": [{"from": "the substrate's own line", "eV": {"r²SCAN": -0.27, "HSE06": -0.27, "PBEsol": -0.24}, "initial-state_part_in_r²SCAN_eV": -0.38, "final-state_part_in_r²SCAN_eV": 0.11}], "in_r²SCAN": {"bader_charge_without_and_with_the_hole_e": [2.57, 2.69], "correction_for_the_hole's_images_already_included_eV": 2.97}}, {"line": "Hf 4f7/2", "atom": "Hf7", "which_is": "surface Hf bonded to 5 O and H", "atoms_like_it_with_itself": 2, "bond_lengths_ang": {"O": [1.95, 1.99, 2.07, 2.15, 2.46], "H": [2.06]}, "height_over_the_clean_face's_outermost_heavy_atom_ang": -0.8, "binding_energy_eV": {"r²SCAN": 22.12, "HSE06": 22.13, "PBEsol": 21.76}, "shifts": [{"from": "the substrate's own line", "eV": {"r²SCAN": 0.01, "HSE06": 0.02, "PBEsol": 0.0}, "initial-state_part_in_r²SCAN_eV": -0.03, "final-state_part_in_r²SCAN_eV": 0.04}], "in_r²SCAN": {"bader_charge_without_and_with_the_hole_e": [2.55, 2.63], "range_of_the_like_atoms'_initial-state_shifts_from_this_one_eV": [0.0, 0.1], "correction_for_the_hole's_images_already_included_eV": 3.03}}], "agreement_of_the_functionals": {"shifts_whose_sign_they_agree_on": 5, "shifts_whose_sign_they_disagree_on": 0, "other_shifts_within_0.1_eV_of_zero_in_one_or_more": 2, "their_mean_span": "0.06 eV, or 15% of the shifts' mean size"}, "clean_face's_top_atoms'_binding_energies_in_r²SCAN_eV": ["O bonded to 2 Hf, 0.3 Å deep: 535.15", "Hf bonded to 5 O, 0.9 Å deep: 22.14", "Hf bonded to 6 O, 1.1 Å deep: 21.97", "O bonded to 3 Hf, 1.7 Å deep: 536.33", "O bonded to 4 Hf, 2.0 Å deep: 536.36", "O bonded to 4 Hf, 2.6 Å deep: 536.13"], "structure": {"about": "In Å, with z along the outward normal. The atoms with lines are numbered, and the rest of the species and the slab's nearest atoms follow.", "cell_ang": [[10.179, 0.0, 0.0], [0.0, 10.368, 0.0], [0.0, 0.0, 25.0]], "atoms": ["Si1 0.00 0.00 0.00", "N2 -0.50 -1.53 0.56", "Si3 0.43 -2.50 1.68", "O4 -2.74 -2.82 -1.43", "Hf5 1.60 -1.54 -2.50", "Hf6 3.62 1.09 -2.24", "Hf7 -1.20 -4.13 -2.16", "Si -2.03 -2.22 -0.02", "H -2.90 -2.51 1.14", "H -1.21 -3.73 -0.14", "H -2.53 -0.75 -0.55", "H -1.09 1.06 0.08", "H 1.17 0.50 0.73", "H 1.08 -3.65 1.01", "H 1.45 -1.62 2.29", "H -0.48 -3.01 2.73", "O 0.12 -0.07 -1.64", "O -0.11 -2.68 -2.88", "O 0.29 -5.34 -1.65", "O 2.46 2.44 -1.34", "H 2.52 -0.31 -1.23", "O 2.51 -2.91 -1.36", "O 4.89 2.51 -2.99", "O 5.26 -0.01 -1.71", "O -2.16 -5.54 -3.33", "O 3.01 -0.38 -3.58", "Hf -3.79 -1.35 -2.55", "O 0.61 -0.67 -4.30", "O 2.57 -2.99 -3.96", "O 2.54 2.15 -3.94", "Hf -1.56 1.28 -2.21", "O -2.47 -3.00 -3.94", "O -2.73 2.57 -1.32", "O -2.19 -0.30 -3.38", "O 4.96 -2.68 -3.04", "O 5.23 -5.24 -1.56", "O 0.58 4.48 -4.38", "Hf 3.78 -4.06 -2.30", "Hf 1.39 3.63 -2.52", "Hf 4.07 3.28 -4.81"]}, "run_times": ["the ground state of a slab in VASP, in PBEsol and then r²SCAN and then HSE06, with its answer to a field (109 atoms): 2,892 s on 16 vCPUs (Intel Xeon).", "a core hole of a slab in VASP, in PBEsol and then r²SCAN and then HSE06, 7 runs (109 atoms): 1,079 to 1,529 s each on 16 vCPUs (AMD EPYC, Intel Xeon)."]}